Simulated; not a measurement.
{"formula": "ScSi", "space_group": "Cmcm", "property": "formation and cohesive energy", "units": {"formation energy": "eV per atom", "cohesive energy": "eV per atom"}, "notes": ["These energies are for 0 K, without zero-point motion, and without spin–orbit coupling unless their method names it.", "The starting structure is a calculated one from the Materials Project, with 4 atoms in the primitive cell.", "A method without structure_from relaxed the crystal itself. Its time sums all of its runs on this crystal, with any search of magnetic orders. A method with structure_from starts from that ground state, whose runs its time leaves out, and so does one with relaxed_again_from, which then relaxes the crystal by its own method. Runs on elements and free atoms, which many crystals share, are mostly left out too. Machines differ, so like runs' times can differ severalfold. K-points are counted before symmetry."], "calculated": {"learned potentials": [{"method": "MACE-MPA-0 (a learned potential that was trained on PBE), at its own relaxed structure and not DFT's", "program": "UPET 0.3.1; MACE 0.3.16; ASE 3.30", "values": {"formation energy": -0.834}, "vCPU_hours": 0.27, "longest_run": "The learned potentials MACE-MPA-0, PET-MAD, PET-OMat and PET-OMATPES, relaxation in each (42 atoms): 37 s on 4 vCPUs (AMD EPYC)", "time_is_shared_with": ["PET-MAD", "PET-OMATPES", "PET-OMat"]}, {"method": "PET-MAD (a learned potential that was trained on r²SCAN), at its own relaxed structure and not DFT's", "program": "UPET 0.3.1; MACE 0.3.16; ASE 3.30", "values": {"formation energy": -0.874}, "vCPU_hours": 0.27, "longest_run": "The learned potentials MACE-MPA-0, PET-MAD, PET-OMat and PET-OMATPES, relaxation in each (42 atoms): 37 s on 4 vCPUs (AMD EPYC)", "time_is_shared_with": ["PET-OMATPES", "PET-OMat", "MACE-MPA-0"]}, {"method": "PET-OMat (a learned potential that was trained on PBE), at its own relaxed structure and not DFT's", "program": "UPET 0.3.1; MACE 0.3.16; ASE 3.30", "values": {"formation energy": -0.832}, "vCPU_hours": 0.27, "longest_run": "The learned potentials MACE-MPA-0, PET-MAD, PET-OMat and PET-OMATPES, relaxation in each (42 atoms): 37 s on 4 vCPUs (AMD EPYC)", "time_is_shared_with": ["PET-MAD", "PET-OMATPES", "MACE-MPA-0"]}, {"method": "PET-OMATPES (a learned potential that was trained on r²SCAN), at its own relaxed structure and not DFT's", "program": "UPET 0.3.1; MACE 0.3.16; ASE 3.30", "values": {"formation energy": -0.855}, "vCPU_hours": 0.27, "longest_run": "The learned potentials MACE-MPA-0, PET-MAD, PET-OMat and PET-OMATPES, relaxation in each (42 atoms): 37 s on 4 vCPUs (AMD EPYC)", "time_is_shared_with": ["PET-MAD", "PET-OMat", "MACE-MPA-0"]}], "the local density approximation": [{"method": "LDA", "program": "our DFT code", "notes": ["Its PAW files were made for PBE, and in tests two programs' LDA formation energies typically differed by 0.01 eV per atom, and by 0.02 in oxides."], "values": {"formation energy": -0.927}, "vCPU_hours": 0.09, "longest_run": "Our DFT code, LDA relaxation (4 atoms, 3,234 k-points, 5 steps): 12 s on 16 vCPUs (Intel Xeon)"}], "GGAs": [{"method": "AM05", "program": "VASP 6.6.1", "values": {"formation energy": -0.914}}, {"method": "BLYP", "program": "our DFT code", "values": {"formation energy": -0.699}, "vCPU_hours": 0.079, "longest_run": "Our DFT code, BLYP relaxation (4 atoms, 2,816 k-points, 5 steps): 10 s on 16 vCPUs (Intel Xeon)"}, {"method": "PBE", "program": "VASP 6.6.1", "values": {"formation energy": -0.84}}, {"method": "PBE", "program": "our DFT code", "values": {"formation energy": -0.839}, "vCPU_hours": 0.079, "longest_run": "Our DFT code, PBE relaxation (4 atoms, 2,880 k-points, 5 steps): 10 s on 16 vCPUs (Intel Xeon)"}, {"method": "PBEsol", "program": "our DFT code", "values": {"formation energy": -0.91}, "vCPU_hours": 0.074, "longest_run": "Our DFT code, PBEsol relaxation (4 atoms, 2,940 k-points, 6 steps): 9 s on 16 vCPUs (AMD EPYC)"}, {"method": "PBEsol", "program": "VASP 6.6.1", "values": {"formation energy": -0.911}}, {"method": "revPBE", "program": "our DFT code", "values": {"formation energy": -0.812}, "vCPU_hours": 0.13, "longest_run": "Our DFT code, revPBE relaxation (4 atoms, 2,880 k-points, 5 steps): 21 s on 16 vCPUs (AMD EPYC)", "notes_on_the_results": {"notes": ["Its formation energy is from hcp Sc (space group P6_3/mmc, ferromagnetic in revPBE, unlike the real metal) and Si (space group Fd-3m)."]}}, {"method": "RPBE", "program": "our DFT code", "notes": ["Its formation energy is from hcp Sc (space group P6_3/mmc, ferromagnetic in RPBE, unlike the real metal) and Si (space group Fd-3m)."], "values": {"formation energy": -0.801}, "vCPU_hours": 0.076, "longest_run": "Our DFT code, RPBE relaxation (4 atoms, 2,880 k-points, 5 steps): 9 s on 16 vCPUs (AMD EPYC)"}], "GGAs with dispersion forces": [{"method": "BEEF-vdW", "program": "VASP 6.6.1", "values": {"formation energy": -0.813}, "notes_on_the_results": {"notes": ["Its formation energy is from hcp Sc (space group P6_3/mmc, ferromagnetic in BEEF-vdW, unlike the real metal) and Si (space group Fd-3m)."]}}, {"method": "optB86b-vdW", "program": "VASP 6.6.1", "values": {"formation energy": -0.87}}, {"method": "optB88-vdW", "program": "VASP 6.6.1", "values": {"formation energy": -0.822}}, {"method": "PBE+D3", "program": "our DFT code", "values": {"formation energy": -0.923}, "vCPU_hours": 0.11, "longest_run": "Our DFT code, PBE+D3 relaxation (4 atoms, 3,240 k-points, 6 steps): 16 s on 16 vCPUs (Intel Xeon)"}, {"method": "rev-vdW-DF2", "program": "VASP 6.6.1", "values": {"formation energy": -0.859}}, {"method": "revPBE+D3", "program": "our DFT code", "values": {"formation energy": -0.975}, "vCPU_hours": 0.11, "longest_run": "Our DFT code, revPBE+D3 relaxation (4 atoms, 3,234 k-points, 6 steps): 16 s on 16 vCPUs (Intel Xeon)"}, {"method": "rVV10", "program": "VASP 6.6.1", "values": {"formation energy": -0.748}}, {"method": "vdW-DF-cx", "program": "VASP 6.6.1", "values": {"formation energy": -0.901}}, {"method": "vdW-DF2", "program": "VASP 6.6.1", "values": {"formation energy": -0.62}}, {"method": "vdW-DF3-opt2", "program": "VASP 6.6.1", "values": {"formation energy": -0.866}}, {"method": "BEEF-vdW, with its ensemble's spread", "program": "VASP 6.6.1", "relaxed_again_from": "r²SCAN", "uncertainty_of_the_calculation": {"formation energy": 0.13}, "values": {"formation energy": -0.813}}], "meta-GGAs": [{"method": "LAK", "program": "VASP 6.6.1", "notes": ["Its formation energy is from hcp Sc (space group P6_3/mmc, ferromagnetic in LAK, unlike the real metal) and Si (space group Fd-3m)."], "values": {"formation energy": -0.78}}, {"method": "MS2", "program": "VASP 6.6.1", "values": {"formation energy": -0.782}, "notes_on_the_results": {"notes": ["Its formation energy is from hcp Sc (space group P6_3/mmc, ferromagnetic in MS2, unlike the real metal) and Si (space group Fd-3m)."]}}, {"method": "revTPSS", "program": "VASP 6.6.1", "notes": ["In our tests this functional took one or more elements, which it isn't run on, to energies that seem too low by over 0.1 eV per atom. A compound could do the same."], "values": {"formation energy": -0.943}}, {"method": "r²SCAN", "program": "our DFT code", "notes": ["Its formation energy is from hcp Sc (space group P6_3/mmc, ferromagnetic in r²SCAN, unlike the real metal; the moments lower it by about 40 meV per atom) and Si (space group Fd-3m)."], "values": {"formation energy": -0.87, "cohesive energy": 5.22}, "vCPU_hours": 0.16, "longest_run": "Our DFT code, r²SCAN relaxation (4 atoms, 2,880 k-points, 5 steps): 33 s on 4 vCPUs (Intel Xeon Platinum 8488C)"}, {"method": "r²SCAN", "program": "VASP 6.6.1", "notes": ["Its formation energy is from hcp Sc (space group P6_3/mmc, ferromagnetic in r²SCAN, unlike the real metal; the moments lower it by about 40 meV per atom) and Si (space group Fd-3m)."], "values": {"formation energy": -0.867, "cohesive energy": 5.21}}, {"method": "r²SCAN", "program": "ABINIT 10.8.3", "notes": ["Its formation energy is from hcp Sc (space group P6_3/mmc, ferromagnetic in r²SCAN, unlike the real metal; the moments lower it by about 40 meV per atom) and Si (space group Fd-3m)."], "values": {"formation energy": -0.867}}, {"method": "r²SCAN+D3", "program": "our DFT code", "notes": ["Its formation energy is from hcp Sc (space group P6_3/mmc, ferromagnetic in r²SCAN+D3, unlike the real metal; the moments lower it by about 40 meV per atom) and Si (space group Fd-3m)."], "values": {"formation energy": -0.91}, "vCPU_hours": 0.14, "longest_run": "Our DFT code, r²SCAN+D3 relaxation (4 atoms, 2,940 k-points, 5 steps): 21 s on 16 vCPUs (AMD EPYC)"}, {"method": "r²SCAN+D4", "program": "our DFT code", "notes": ["Its formation energy is from hcp Sc (space group P6_3/mmc, ferromagnetic in r²SCAN+D4, unlike the real metal; the moments lower it by about 40 meV per atom) and Si (space group Fd-3m)."], "values": {"formation energy": -0.893}, "vCPU_hours": 0.18, "longest_run": "Our DFT code, r²SCAN+D4 relaxation (4 atoms, 2,880 k-points, 5 steps): 13 s on 16 vCPUs (Intel Xeon)"}, {"method": "r²SCAN+rVV10", "program": "our DFT code", "values": {"formation energy": -0.891, "cohesive energy": 5.41}, "vCPU_hours": 0.11, "longest_run": "Our DFT code, r²SCAN+rVV10 relaxation (4 atoms, 2,880 k-points, 5 steps): 14 s on 16 vCPUs (Intel Xeon)", "notes_on_the_results": {"notes": ["Its formation energy is from hcp Sc (space group P6_3/mmc, ferromagnetic in r²SCAN+rVV10, unlike the real metal; the moments lower it by about 40 meV per atom) and Si (space group Fd-3m)."]}}, {"method": "SCAN", "program": "VASP 6.6.1", "notes": ["Its formation energy is from hcp Sc (space group P6_3/mmc, ferromagnetic in SCAN, unlike the real metal) and Si (space group Fd-3m)."], "values": {"formation energy": -0.855}}], "hybrid functionals": [{"method": "B3LYP", "program": "our DFT code", "values": {"formation energy": -0.746}, "vCPU_hours": 1.5, "longest_run": "Our DFT code, B3LYP relaxation (4 atoms, 384 k-points, 6 steps): 5.1 min on 16 vCPUs (Intel Xeon)", "notes_on_the_results": {"notes": ["Its formation energy is from hcp Sc (space group P6_3/mmc, ferromagnetic in the lowest state that our search found in B3LYP, unlike the real metal) and Si (space group Fd-3m)."]}}, {"method": "HSE06", "program": "our DFT code", "notes": ["Its formation energy is from hcp Sc (space group P6_3/mmc, ferromagnetic in the lowest state that our search found in HSE06, unlike the real metal; the moments lower it by about 60 meV per atom) and Si (space group Fd-3m)."], "values": {"formation energy": -0.87}, "vCPU_hours": 1.2, "longest_run": "Our DFT code, HSE06 relaxation (4 atoms, 384 k-points, 4 steps): 3.9 min on 16 vCPUs (AMD EPYC)"}, {"method": "HSE06", "program": "VASP 6.6.1", "notes": ["Its formation energy is from hcp Sc (space group P6_3/mmc, ferromagnetic in the lowest state that our search found in HSE06, unlike the real metal; the moments lower it by about 60 meV per atom) and Si (space group Fd-3m)."], "values": {"formation energy": -0.865}}, {"method": "HSE06+D3", "program": "our DFT code", "values": {"formation energy": -0.987}, "vCPU_hours": 1.1, "longest_run": "Our DFT code, HSE06+D3 relaxation (4 atoms, 384 k-points, 6 steps): 3.7 min on 16 vCPUs (Intel Xeon)", "notes_on_the_results": {"notes": ["Its formation energy is from hcp Sc (space group P6_3/mmc, ferromagnetic in the lowest state that our search found in HSE06+D3, unlike the real metal; the moments lower it by about 60 meV per atom) and Si (space group Fd-3m)."]}}, {"method": "HSEsol", "program": "our DFT code", "values": {"formation energy": -0.921}, "vCPU_hours": 1.7, "longest_run": "Our DFT code, HSEsol relaxation (4 atoms, 384 k-points, 6 steps): 5.8 min on 16 vCPUs (AMD EPYC)", "notes_on_the_results": {"notes": ["Its formation energy is from hcp Sc (space group P6_3/mmc, ferromagnetic in the lowest state that our search found in HSEsol, unlike the real metal) and Si (space group Fd-3m)."]}}, {"method": "PBE0", "program": "our DFT code", "values": {"formation energy": -0.862}, "vCPU_hours": 1.3, "longest_run": "Our DFT code, PBE0 relaxation (4 atoms, 384 k-points, 6 steps): 4.3 min on 16 vCPUs (AMD EPYC)", "notes_on_the_results": {"notes": ["Its formation energy is from hcp Sc (space group P6_3/mmc, ferromagnetic in the lowest state that our search found in PBE0, unlike the real metal) and Si (space group Fd-3m)."]}}, {"method": "r²SCAN0", "program": "our DFT code", "values": {"formation energy": -0.87}, "vCPU_hours": 1.2, "longest_run": "Our DFT code, r²SCAN0 relaxation (4 atoms, 384 k-points, 4 steps): 3.9 min on 16 vCPUs (Intel Xeon)", "notes_on_the_results": {"notes": ["Its formation energy is from hcp Sc (space group P6_3/mmc, ferromagnetic in the lowest state that our search found in r²SCAN0, unlike the real metal) and Si (space group Fd-3m)."]}}, {"method": "r²SCANh", "program": "our DFT code", "values": {"formation energy": -0.872}, "vCPU_hours": 1.0, "longest_run": "Our DFT code, r²SCANh relaxation (4 atoms, 384 k-points, 4 steps): 3.1 min on 16 vCPUs (AMD EPYC)", "notes_on_the_results": {"notes": ["Its formation energy is from hcp Sc (space group P6_3/mmc, ferromagnetic in the lowest state that our search found in r²SCANh, unlike the real metal; the moments lower it by about 75 meV per atom) and Si (space group Fd-3m)."]}}], "the RPA": [{"method": "RPA", "program": "VASP 6.6.1", "structure_from": "r²SCAN", "uncertainty_of_the_calculation": {"formation energy": 0.04, "cohesive energy": 0.14}, "notes": ["The RPA's orbitals, r²SCAN's and not PBEsol's, were chosen here partly because they matched measured energies and volumes slightly better, in tests that may have included this crystal."], "values": {"formation energy": -0.79, "cohesive energy": 4.99}}]}, "without_a_value": [{"methods": ["r²SCAN-L in VASP"], "why": "Our set-up doesn't run it."}, {"methods": ["OFR2 in VASP"], "why": "Our set-up doesn't run it."}, {"methods": ["AFQMC on cohesion, on r²SCAN in our DFT code"], "why": "Our set-up doesn't run it: As it's set up here, AFQMC walks closed shells at one k-point, so it takes only an insulator without moments, and this crystal isn't one."}, {"methods": ["diffusion Monte Carlo on cohesion, on r²SCAN in our DFT code"], "why": "Our set-up doesn't run it: As it's set up here, diffusion Monte Carlo takes only an insulator without moments, and this crystal isn't one."}]}